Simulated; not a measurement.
{"formula": "InSn2Sb", "space_group": "I-42d", "property": "plasma frequency and Fermi velocity", "method": {"name": "r²SCAN+rVV10", "program": "The DFT code and BoltzTraP2 26.3.1", "known_error": "In our tests on 28 metals, its plasma frequencies missed the measured ones by 13% in the median and were mostly too high, most of all in the magnets Fe and FeSn, at 1.7 and 2.6 times the measured."}, "caution": "Some of these results are doubtful; see the notes after them.", "values": {"plasma_frequency_eV": null, "rms_fermi_velocity_1e5_m_per_s": null, "resistivity_times_mean_free_path_1e-16_ohm_m2": null}, "structure": {"cell": {"a": 6.555, "c": 13.112}, "sites": [["In", "4a", 0, 0, 0], ["Sn", "8d", 0.2428, 0.25, 0.125], ["Sb", "4b", 0, 0, 0.5]], "relaxed_in": "r²SCAN+rVV10", "starting_structure": "a calculated one from the Alexandria database"}, "ground_state": {"method": "r²SCAN+rVV10", "program": "dft", "energy_above_hull_meV_per_atom": 114, "magnetic_order": "none"}, "notes_on_the_results": {"notes": ["BoltzTraP2 interpolated the bands from 9866 irreducible k-points. The sums over the Fermi surface are at 300 K, without spin–orbit coupling. The plasma frequency is Drude's, unscreened. All electrons are taken to have one mean free path λ, which isn't calculated. Correlations that make electrons heavier are left out. The figures below failed a check, so they are only a guide, and aren't given as values.", "The plasma frequency is 0.25 eV in the ab plane and 0.27 along c, with a root mean square of 0.26. The root-mean-square velocity is 3.21 × 10⁵ m/s. On their own k-mesh, these sums have 0.009 states per eV and atom at the Fermi level.", "The resistivity times λ is 2700 × 10⁻¹⁶ Ω m² in the ab plane and 2500 along c, with a harmonic mean of 2700. A product of over 999 isn't given as a value, since it is only rough, and the k-mesh's noise can make it far too low.", "With under 0.02 states per eV and atom at the Fermi level the sums are unsure, since the k-meshes may miss or misjudge such small pockets of carriers. The valence and conduction bands overlap by next to nothing, if at all, so the number of carriers depends strongly on the temperature.", "The remaining notes are on the crystal's structure and ground state.", "The ground state's bands, in r²SCAN+rVV10, touch or overlap only slightly, and that functional can close a real gap."]}, "run_times": {"this_property": ["r²SCAN+rVV10 single point with band energies (8 atoms, 144 k-points, bands at 30 k-points): 16 s on 4 vCPUs (AMD EPYC).", "r²SCAN+rVV10 single point with band energies, 16 runs (8 atoms, 144 k-points): from 11 s (bands at 84 k-points) to 2.6 min (bands at 2,467 k-points) on 16 vCPUs (AMD EPYC), summing to 18 min.", "BoltzTraP2, band interpolation and Boltzmann transport, 5 runs (8 atoms, 4 bands): from 3 s (30 irreducible k-points) to 12 s (1,221 irreducible k-points) on 4 vCPUs (AMD EPYC), summing to 29 s.", "BoltzTraP2, band interpolation and Boltzmann transport, 2 runs (8 atoms, 4 bands): 82 s (3,520 irreducible k-points) and 7.9 min (9,866 irreducible k-points) on 32 vCPUs (AMD EPYC).", "Together these used 9.8 vCPU-hours."]}}